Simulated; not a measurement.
{"formula": "NaIrF5", "space_group": "C2/c", "property": "relaxed structure and formation energy", "method": {"name": "r²SCAN", "program": "Our DFT code, and our DFT code for spin–orbit coupling, in r²SCAN's locally collinear form", "known_error": "On oxides and halides in our tests, it missed measured formation enthalpies by 0.07 eV per atom and volumes by 1% on average. Its competing phases and elements may have used any of our builds. Put on one zero, their energies agreed within 0.13 meV per atom in nine of ten, but about one magnetic run in fifty ended in another state."}, "notes": ["A learned potential took the relaxation's first steps, and DFT finished it. No distortion of lower symmetry was looked for, except any that an order of spins or orbitals brings, so the crystal may be unstable against one.", "The values with spin–orbit coupling rest on a further run, with no atom moved and the spins started along c. All the others leave it out. In our tests on six compounds, our DFT code and VASP differed by 0.01 eV per atom on average in the coupling's effect on the formation energy.", "The hull is built from a list of measured and predicted phases of these elements, in the same method. Most of those were relaxed by a learned potential and then loosely by DFT, which in a few left the potential's cell as it was.", "In our tests the cohesive energies of 22 transition metals missed by 0.4 eV per atom on average, and a compound carries its elements' errors in proportion.", "A label such as F1 counts that element's sites, in the structure's order.", "The formation energy is relative to bcc Na, fcc Ir and F₂ molecules.", "The magnetic orders were compared without spin–orbit coupling, which is strong on Ir, and can change which is lowest.", "r²SCAN can choose the wrong magnetic order, or give one to a crystal that really has none."], "caution": "Some of these results are doubtful; see the notes after them.", "values": {"formation_energy_eV_per_atom": -2.089, "energy_above_hull_meV_per_atom": 6, "cohesive_energy_eV_per_atom": 3.89, "band_gap_eV": 0.76, "gap_is_direct": false, "least_direct_gap_eV": 0.78, "density_g_per_cm3": 5.01, "volume_Å3_per_atom": 14.69, "magnetic_order": "antiferromagnetic", "kind_of_order_is_decided_in_this_method": false, "net_moment_μB_per_formula_unit": 0.0, "formation_energy_with_spin_orbit_eV_per_atom": -2.116, "band_gap_with_spin_orbit_eV": 0.79, "dimensions_of_bonding": 3, "is_polar": false, "nearest_neighbours_Å": {"Ir–F": 1.91, "Na–F": 2.23}, "neighbours": {"Na": "7 F at 2.23 to 2.53 Å [distorted NaF₇ pentagonal bipyramid]", "Ir": "6 F (2 at 1.91, 2 at 1.92 and 2 at 2.00 Å) [IrF₆ octahedron, angles 80 to 100°]", "F1": "2 Ir at 2.00 Å (140° apart) and 1 Na at 2.42 Å", "F2": "1 Ir at 1.92 Å and 2 Na at 2.27 and 2.53 Å", "F3": "1 Ir at 1.91 Å and 1 Na at 2.23 Å"}, "shortest_distances_of_other_pairs_Å": {"Na–Ir": 3.64, "Ir–Ir": 3.75, "Na–Na": 3.78}, "lowest_mixture_of_other_formulas": [{"formula": "Na2IrF6", "space_group": "P4_2/mnm", "share_of_atoms": 0.429, "formation_energy_eV_per_atom": -2.352, "structure_is_from": "OQMD"}, {"formula": "NaIrF6", "space_group": "R-3", "share_of_atoms": 0.381, "formation_energy_eV_per_atom": -2.08, "structure_is_by_analogy": true}, {"formula": "IrF3", "space_group": "R-3c", "share_of_atoms": 0.191, "formation_energy_eV_per_atom": -1.534, "structure_is_from": "the Materials Project"}], "energy_above_that_mixture_meV_per_atom": 4}, "structure": {"cell": {"a": 9.055, "b": 6.647, "c": 7.51, "beta": 114.49}, "sites": [["Na", "4e", 0, 0.4686, 0.25], ["Ir", "4a", 0, 0, 0], ["F", "4e", 0, 0.1041, 0.25], ["F", "8f", 0.0221, 0.2836, 0.9672], ["F", "8f", 0.2301, 0.0304, 0.6249]], "relaxed_in": "r²SCAN", "before_relaxation": {"source": "a calculated one from the Alexandria database", "space_group": "C2/c", "cell": {"a": 9.076, "b": 6.772, "c": 7.623, "beta": 112.72}, "sites": [["Na", "4e", 0, 0.4711, 0.25], ["Ir", "4a", 0, 0, 0], ["F", "4e", 0, 0.1001, 0.25], ["F", "8f", 0.022, 0.2829, 0.9683], ["F", "8f", 0.2294, 0.0302, 0.6159]]}}, "notes_on_the_results": {"notes": ["The lowest orders that were compared lie within 1 meV per magnetic atom of each other, so in this method the crystal would order only below about 10 K, if at all, unless other pairs of spins couple more strongly.", "Through its 7 F, Na shares edges with 2 Na and 2 Ir, and corners with 4 Ir. Through its 6 F, Ir shares edges with 2 Na, and corners with 4 Na and 2 Ir (Ir–F–Ir 140°).", "The crystal lies 6 meV per atom above another structure of this formula, one built by analogy with a form of AgCoF₅, in space group C2/c too but with its atoms arranged differently. That structure has a formation energy of −2.094 eV per atom and 14.1 Å³ per atom, and is listed with 14 atoms in its primitive cell. On its own mesh of k-points, that structure's gap is 0.9 eV in r²SCAN (a full calculation may find another magnetic order, and a gap that differs by about 1 eV).", "The magnetic order is undecided, since the lowest states are too close to rank with confidence.", "The gap depends on the order: in r²SCAN and on the same k-points, another state, with a net moment of 1.0 μB per formula unit, has a gap that is 0.14 eV narrower.", "The band gap is indirect, from the zone-boundary point k = (1, 0, 0) to the zone-boundary point k = (0.5, 0.5, −0.5). The least direct gap lies at the zone-boundary point k = (0.5, 0.5, 0). Here k is in the reciprocal axes of the conventional cell.", "Without a U, the gap in r²SCAN of a compound with moments on an open d shell can be several times too narrow.", "The two runs' gaps are 0.81 eV with the coupling and 0.79 eV without it, and the gap that is given adds that change to the ground state's own. With the coupling, single spins ended up to 18° from their starting order and axis, so its changes include that.", "With spin–orbit coupling, Ir's spin density can point many ways within each atom, and r²SCAN has no unique form for that. The run with it takes the locally collinear form, which follows the spin's direction at each point. The gap and Ir's spin can depend strongly on that choice, and on the code. The projected form, which is our DFT code's default and takes only the spin along one axis, tends to give narrower gaps, and the multicollinear form wider ones. None is known to be the most accurate. We haven't tested this form's energies or densities of states against another code."]}, "run_times": {"relaxation_and_ground_state": ["The learned potential PET-MAD, first guess at the structure, which DFT may not use (14 atoms): 21 s on 4 vCPUs (Intel Xeon).", "Our DFT code, r²SCAN single point, 2 runs (14 atoms): 11 s (100 k-points, light settings) and 17 s (48 k-points, spin-polarised) on 4 vCPUs (Intel Xeon).", "Our DFT code, r²SCAN single point, 12 runs (spin-polarised): from 7 s (14 atoms, 100 k-points, light settings) to 14 s (28 atoms, 64 k-points, light settings) on 16 vCPUs (AMD EPYC), summing to 1.9 min.", "Our DFT code, r²SCAN relaxation (14 atoms, 128 k-points, spin-polarised, 5 steps): 12 s on 16 vCPUs (AMD EPYC).", "Our DFT code, r²SCAN single point with band energies, 2 runs (14 atoms, 192 k-points, spin-polarised): 28 s (bands at 100 k-points) and 32 s (bands at 334 k-points) on 16 vCPUs.", "Our DFT code, r²SCAN single point with band energies (14 atoms, 60 k-points, bands at 18 k-points, spin-polarised): 85 s on 4 vCPUs (Intel Xeon).", "Our DFT code, r²SCAN+SOC single point with band energies (14 atoms, 60 k-points, bands at 18 k-points, with a search for the band edges over many further k-points): 9.0 min on 4 vCPUs (Intel Xeon).", "Together these used 94 vCPU-minutes."]}}